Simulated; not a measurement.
{"formula": "Sc4FeCu", "space_group": "P4/mmm", "property": "magnetic moments under pressure", "method": {"name": "r²SCAN, from cells of slightly less and more volume with the shape and atoms relaxed, at 0 K", "program": "dft", "known_error": "In our tests of r²SCAN on three strongly magnetic metals, the net moment's fall with pressure was within 12% of the measured one in two of them, but three times too small in YFe₂, and in 29 crystals whose d ln m/d ln V was 1 or more, another meta-GGA found no magnetic order in half, and typically differed by a factor of two in the rest."}, "notes": ["The remaining notes are on the crystal's structure and ground state.", "r²SCAN puts the magnetic metals Cr, Fe and Co too low in energy beside many of their compounds, so one that has been made can seem unstable, most of all where that element is among its competing phases.", "r²SCAN can give a metal moments that are too large, or that the real one lacks, and can choose the wrong order."], "structure": {"cell": {"a": 3.212, "c": 11.539}, "sites": [["Sc", "2g", 0, 0, 0.3615], ["Sc", "2h", 0.5, 0.5, 0.1343], ["Fe", "1a", 0, 0, 0], ["Cu", "1d", 0.5, 0.5, 0.5]], "relaxed_in": "r²SCAN", "starting_structure": "a calculated one from the Alexandria database"}, "values": {"log_moment_slope_with_log_volume": 1.35, "hydrostatic_bulk_modulus_GPa": 68.8}, "ground_state": {"method": "r²SCAN", "program": "dft", "energy_above_hull_meV_per_atom": 96, "magnetic_order": "antiferromagnetic"}, "notes_on_the_results": {"notes": ["With 2% less and more volume (steps of 0.02 in ln V), and the shape and atoms relaxed, in the same magnetic order, the pressure changes by +1.42 and −1.33 GPa, which is a bulk modulus of 68.8 GPa. Each 1% of volume changes a by 0.30% and c by 0.40%.", "The integral of the spin density's size, which is 0.65 μB per atom, changes by −2.78% when squeezed and by +2.62% when stretched, so d ln m/d ln V is 1.35."]}, "run_times": {"this_property": ["r²SCAN relaxation in a fixed cell, 5 runs (12 atoms, 484 k-points, spin-polarised): from 27 s (1 step) to 87 s (3 steps) on 16 vCPUs, summing to 3.8 min."]}}